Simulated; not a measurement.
{"formula": "MgTe2", "space_group": "Pnnm", "property": "spin–orbit splittings at the band edges", "method": {"name": "r²SCAN with spin–orbit coupling", "program": "dft", "known_error": "In our tests on 11 semiconductors with no atom heavier than tellurium, r²SCAN's split-off energies were typically 5% under the measured ones (in Carrier and Wei, arXiv:cond-mat/0403409), while its gaps are usually too narrow, and its spin splittings have had only one test against measurement (Sakano et al., arXiv:1205.3005)."}, "notes": ["The bands, and so the gap, were made self-consistent with spin–orbit coupling, with no atom moved.", "The crystal has an inversion, which with time reversal keeps every level twofold, so no band's spins are split.", "Coordinates of k are in the reciprocal axes of the conventional cell.", "The remaining notes are on the crystal's structure and ground state.", "Without spin–orbit coupling, a narrow gap in r²SCAN+rVV10 of a compound of Sb, Te, Hg or Tl can be too wide as well as too narrow."], "caution": "The crystal's structure or ground state is in some doubt; see the notes after the results.", "structure": {"cell": {"a": 5.784, "b": 7.071, "c": 4.404}, "sites": [["Mg", "2a", 0, 0, 0], ["Te", "4g", 0.1909, 0.3826, 0]], "relaxed_in": "r²SCAN+rVV10", "starting_structure": "a calculated one from the Alexandria database"}, "values": {"r²SCAN_gap_without_the_coupling_eV": 1.02, "r²SCAN_gap_with_the_coupling_eV": 1.0, "valence_top_at": "near k = (0, 0.48, 0)", "conduction_bottom_at": "near k = (0, 0, 0.41)", "valence_spin_splitting_meV": 0, "valence_spin_splitting_coefficient_α_eV_Å": 0, "conduction_spin_splitting_meV": 0, "conduction_spin_splitting_coefficient_α_eV_Å": 0}, "ground_state": {"method": "r²SCAN+rVV10", "program": "dft", "energy_above_hull_meV_per_atom": 45, "magnetic_order": "none"}, "notes_on_the_results": {"notes": ["Without the coupling, neither edge is a threefold level that lies clear of the other bands, so no split-off energy is given.", "The remaining notes are on the crystal's structure and ground state.", "The crystal lies 45 meV per atom above another structure of this formula, a measured one (COD 4031808) in space group Pa-3."]}, "run_times": {"this_property": ["r²SCAN single point, 2 runs (6 atoms): 6 s (48 k-points) and 10 s (224 k-points) on 4 vCPUs (AMD EPYC).", "r²SCAN single point with band energies, 5 runs (6 atoms, 48 k-points): from 6 s (bands at 7 k-points) to 11 s (bands at 88 k-points) on 4 vCPUs (AMD EPYC), summing to 39 s.", "r²SCAN+SOC single point with band energies (6 atoms, 48 k-points, with a search for the band edges over many further k-points): 9 s on 16 vCPUs (AMD EPYC).", "Together these used 6.1 vCPU-minutes."]}}